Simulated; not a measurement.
{"formula": "BaHo4Si5O17", "space_group": "P2_1/m", "property": "elastic stiffness", "method": {"name": "r²SCAN, from the stresses under strains of about 1% with the atoms relaxed, at 0 K", "program": "our DFT code", "known_error": "In our tests of r²SCAN on semiconductors and insulators without moments, the bulk modulus was typically 6% from the measured one (167 crystals), and the shear modulus 4%, mostly too high (57)."}, "notes": ["The constants are the independent ones, in Voigt's notation, with x along a and y in the plane of a and b.", "The first three moduli are a polycrystal's, as Hill's means of Reuss's and Voigt's bounds, and they give the sound speeds and the Debye temperature. The hydrostatic bulk modulus is a single crystal's, in the limit of zero pressure. The minimum conductivity is Cahill's estimate of what vibrations alone would carry in the same solid fully disordered, at high temperature, and isn't the crystal's.", "An elastically stable crystal can still have unstable vibrations.", "With 4f held in the core, any softening from those electrons' order or their response to a strain is left out. In our tests on 19 such crystals of trivalent lanthanides, eight of them elements, the bulk modulus was typically 4% from the measured one.", "The remaining notes are on the crystal's structure and ground state.", "Ho is calculated as trivalent, with its 4f electrons held in the core, so their moment and levels are left out. Its PAW file is pslibrary's, regenerated with an added f projector that was set by agreement with VASP.", "The gap in r²SCAN is usually too narrow, but the 4f levels that are left out, above all Pr's and Tb's, can really lie inside a wide gap, and make the real one narrower still."], "structure": {"cell": {"a": 5.508, "b": 19.752, "c": 6.855, "beta": 106.71}, "sites": [["Ba", "2e", 0.2413, 0.25, 0.3108], ["Ho", "4f", 0.302, 0.0386, 0.6183], ["Ho", "4f", 0.3539, 0.6587, 0.0205], ["Si", "2e", 0.064, 0.25, 0.7797], ["Si", "4f", 0.1969, 0.0611, 0.0953], ["Si", "4f", 0.2291, 0.6353, 0.4942], ["O", "2a", 0, 0, 0], ["O", "2e", 0.3573, 0.25, 0.9186], ["O", "2e", 0.8636, 0.25, 0.9123], ["O", "4f", 0.0188, 0.1835, 0.6292], ["O", "4f", 0.0415, 0.1287, 0.113], ["O", "4f", 0.1024, 0.563, 0.5198], ["O", "4f", 0.3637, 0.6732, 0.7053], ["O", "4f", 0.3707, 0.0734, 0.9402], ["O", "4f", 0.3752, 0.0347, 0.3142], ["O", "4f", 0.4206, 0.629, 0.3521]], "relaxed_in": "r²SCAN", "starting_structure": "a calculated one from the Materials Project"}, "values": {"bulk_modulus_GPa": 123, "shear_modulus_GPa": 56.1, "young_modulus_GPa": 146, "poisson_ratio": 0.3, "elastically_stable": true, "elastic_constants_GPa": {"C11": 198, "C12": 89.0, "C13": 93.2, "C22": 164, "C23": 74.9, "C33": 256, "C44": 46.6, "C55": 64.7, "C66": 66.9, "C15": 9.9, "C25": 19.3, "C35": -17.9, "C46": 18.9}, "density_g_per_cm3": 5.62, "hydrostatic_bulk_modulus_GPa": 121, "bulk_modulus_bounds_GPa": [121, 126], "shear_modulus_bounds_GPa": [52.5, 59.7], "universal_anisotropy_index": 0.73, "bulk_over_shear_modulus": 2.2, "young_moduli_along_x_y_z_GPa": [137, 113, 192], "linear_compressibilities_along_x_y_z_per_TPa": [2.43, 4.12, 1.74], "longitudinal_sound_speed_km_per_s": 5.93, "transverse_sound_speed_km_per_s": 3.16, "mean_sound_speed_km_per_s": 3.53, "debye_temperature_K": 444, "minimum_lattice_thermal_conductivity_W_per_m_K": 1.2}, "ground_state": {"method": "r²SCAN", "program": "our DFT code", "energy_above_hull_meV_per_atom": 0, "magnetic_order_without_4f_moments": "none"}, "run_times": {"this_property": ["Our DFT code, r²SCAN relaxation in a fixed cell for the elastic constants, 9 runs (54 atoms, 24 k-points): from 29 s (5 steps) to 2.5 min (7 steps) on 16 vCPUs, summing to 11 min."]}}